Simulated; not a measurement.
{"material": "amorphous SiO₂/largely crystalline HfO₂ with an oxide layer of 75% Al and 25% Ga", "family": "dipole layers between amorphous silica and largely crystalline hafnia", "design": {"dopant": "Ga", "codopant": "Al", "share": 75}, "added_cations_1e14_per_cm2": {"Al": 5.44, "Ga": 1.81}, "method": "Learned potentials made this structure. NEP89 quenched the two films, and PET-MAD relaxed them, and then, with every mass set to 25 u, melted the middle of the stack at 5000 K, held it at 3200 K for 4.5 ps, cooled it to 1400 K in 9 ps and then to 100 K, and relaxed it. r²SCAN at 500 eV (PAW, Γ point, dipole correction) then relaxed it for up to 12 steps, towards 0.12 eV/Å. Atoms tagged 0 stayed where the potentials put them, and those tagged 2 moved as one body. The undoped stacks' and crystalline oxides' values were calculated beforehand in the DFT code, with the same PAW files. A threshold shift is the vacuum step of a blank, which is the same stack with a layer of HfO₂, less this stack's.", "check_against_measurements": "This method missed its check: for six elements, differences between mean shifts were 0.32 V off, where 0.25 was allowed and predicting no change gives 0.44. That supports a large change's direction, and not its size. The other quantities are unchecked. Measured with Al alone, in other stacks: +40 mV for each 10¹⁴/cm² (Suarez-Segovia et al., IEEE Electron Device Letters), and +0.12 V for 0.56 nm of its oxide (Zheng et al., IEEE Transactions on Electron Devices, 2022). No measured shift was compared for Ga.", "limits": "There is no silicon channel, gate metal or fixed charge, and the layer was put at the interface by hand. The potentials have no explicit long-range electrostatics. PET-MAD's energies favour large dipoles more than r²SCAN's do, so it probably exaggerates differences between layers. The slab's free faces can set its gap. The melt's height is fixed by an assumed volume for each oxide, which the added thickness mostly repeats.", "note": "This is one small glass. Its step scatters from glass to glass by 0.6 to 1.2 V, depending on the layer, so only the mean of many is a prediction. A state's shares are as the DFT code divides it among the atoms, and another division would give other shares.", "zero_of_the_shifts": "The blank only adds HfO₂ to HfO₂, which should shift nothing, yet its vacuum step lies 0.26 ± 0.05 V from that of the stack with no layer, for an unknown cause. So the zero of these shifts is unsure by about that much, and those from the blank were mostly more negative than the measured ones.", "threshold_shift_of_all_cells_V": {"mean": 0.193, "standard_error": 0.076, "cells": 128, "mean_from_the_stack_with_no_layer": 0.458}, "r2SCAN": {"vacuum_step_hafnia_less_silica_eV": -1.431, "slab_gap_eV": 4.03, "highest_filled_state_shares": {"O": 0.94, "Si": 0.0, "Hf": 0.01, "Al": 0.02, "Ga": 0.03}, "lowest_empty_state_shares": {"O": 0.41, "Si": 0.0, "Hf": 0.58, "Al": 0.01, "Ga": 0.0}, "threshold_shift_V": 0.164, "largest_force_left_eV_per_angstrom": 0.055, "dopants": {"Al": {"effective_coordination_number": 4.31, "oxygen_bond_angstrom": 1.79, "share_of_its_oxygens_on_Si": 0.52, "share_of_its_oxygens_on_Hf": 0.43}, "Ga": {"effective_coordination_number": 3.85, "oxygen_bond_angstrom": 1.841, "share_of_its_oxygens_on_Si": 0.29, "share_of_its_oxygens_on_Hf": 0.57}}, "Si_O_Si_bridges": 38, "oxygens_on_one_Si": 20, "O_O_bonds": 0}, "structure_from_the_learned_potentials": {"cell_angstrom": [10.5, 10.5, 29.0], "elements": "O O Si O O O O O O Si Si O Si Si Si O O O Si O O O Si O O O Si Si O O Si O O O Si O Si O O Si O O O O O Si O Si O Si Si O O Si Si Si O O O O O Si O O O O Si Si O O O O Hf O O Hf Hf O O Hf O O O Hf O O O O O O O O O Hf O O O Hf Hf O O Hf O Hf O O Hf O Hf O Hf O O O Hf O Hf Hf O O O O O Hf Hf O Hf Hf Hf Hf O O O O O O Hf O O O O Hf O O Al Al O Al O Ga Ga O O O O O Al O O O O O Al Al", "tags": "01111011100000101111101111100001011011100010001001100011011011101101010121122121111122211211222211222111122221212111122222112112111111221122222211111111111111111111", "positions_angstrom": [[4.499, 5.243, 8.316], [2.017, 2.562, 9.974], [6.415, 5.743, 11.916], [3.791, 3.537, 14.662], [3.297, 8.416, 12.294], [5.368, 9.921, 8.146], [6.45, 6.921, 13.064], [9.971, 10.164, 11.01], [10.481, 6.001, 10.41], [0.792, 3.009, 8.966], [7.914, 2.068, 6.692], [8.447, 5.785, 8.825], [2.76, 0.124, 5.952], [0.438, 2.083, 6.181], [8.931, 6.397, 10.191], [2.792, 8.955, 5.538], [4.047, 6.528, 14.367], [8.798, 7.996, 9.902], [1.365, 6.597, 11.028], [7.901, 5.795, 11.283], [1.95, 0.068, 11.597], [0.823, 3.657, 5.797], [2.582, 9.167, 11.107], [6.05, 1.226, 10.126], [7.451, 9.853, 11.18], [0.141, 1.762, 12.346], [2.906, 3.013, 11.26], [3.788, 9.513, 8.339], [1.086, 4.467, 8.247], [6.609, 2.054, 5.687], [2.963, 7.455, 6.369], [1.391, 8.169, 10.622], [4.731, 3.863, 6.062], [8.134, 2.024, 11.564], [4.144, 5.329, 9.92], [4.02, 1.155, 5.533], [8.415, 7.448, 16.487], [9.015, 8.108, 12.434], [7.408, 9.767, 14.061], [8.201, 5.135, 7.368], [9.337, 1.757, 5.939], [6.716, 5.608, 6.799], [3.892, 8.62, 18.563], [8.079, 3.522, 7.396], [2.84, 0.066, 7.571], [6.01, 0.874, 8.561], [5.336, 6.085, 10.733], [5.057, 2.26, 6.219], [9.622, 5.495, 6.598], [9.596, 2.769, 11.571], [7.014, 0.884, 11.369], [3.342, 8.028, 7.846], [1.396, 0.926, 5.491], [5.08, 5.308, 6.786], [0.457, 0.18, 12.185], [4.851, 7.462, 18.006], [7.493, 1.018, 7.882], [3.573, 2.138, 12.498], [1.916, 3.768, 12.355], [1.676, 6.366, 6.386], [4.11, 3.84, 10.578], [5.895, 10.255, 14.005], [10.008, 3.001, 9.989], [4.261, 6.503, 5.988], [3.592, 9.559, 9.924], [1.232, 6.3, 12.624], [0.707, 5.04, 6.735], [8.857, 9.022, 11.126], [0.707, 1.94, 7.763], [2.68, 5.949, 10.279], [5.08, 1.998, 7.832], [6.045, 0.913, 12.718], [9.096, 4.759, 21.97], [0.813, 8.035, 18.59], [6.169, 7.428, 19.027], [3.845, 2.172, 23.075], [7.345, 2.173, 23.077], [7.976, 6.06, 17.28], [5.594, 6.121, 23.45], [1.242, 7.932, 16.607], [2.08, 10.341, 19.81], [8.015, 8.799, 17.278], [5.606, 4.745, 19.934], [7.329, 4.185, 16.36], [0.341, 8.895, 21.694], [9.098, 3.316, 23.499], [3.844, 8.894, 21.691], [2.822, 3.777, 17.325], [9.214, 3.436, 16.483], [3.849, 6.173, 21.491], [4.883, 0.757, 14.823], [2.14, 6.283, 16.116], [7.339, 8.893, 21.692], [9.089, 10.007, 21.977], [7.343, 6.174, 21.491], [9.09, 0.873, 23.449], [9.109, 4.849, 19.887], [0.121, 6.277, 19.417], [5.592, 10.011, 21.98], [7.349, 3.644, 21.683], [2.094, 3.314, 23.493], [0.442, 10.406, 18.743], [3.44, 0.603, 17.348], [0.773, 3.682, 16.805], [2.047, 4.903, 19.852], [0.345, 6.175, 21.49], [5.597, 4.761, 21.968], [5.594, 0.876, 23.456], [0.342, 7.418, 23.08], [9.212, 0.874, 15.624], [3.843, 7.419, 23.08], [2.613, 8.978, 15.243], [9.089, 8.562, 23.504], [5.94, 10.309, 19.72], [5.401, 2.787, 13.669], [8.766, 7.332, 19.502], [6.674, 2.068, 19.541], [0.343, 2.171, 23.074], [2.093, 6.119, 23.446], [3.847, 3.643, 21.681], [2.093, 0.872, 23.447], [0.341, 0.924, 21.49], [5.284, 7.74, 16.506], [7.605, 8.997, 19.156], [7.34, 7.418, 23.081], [5.808, 5.316, 15.662], [3.737, 5.194, 15.907], [2.093, 10.006, 21.975], [7.377, 5.692, 19.306], [3.746, 4.235, 19.122], [9.945, 7.479, 16.002], [4.732, 2.224, 19.186], [6.697, 2.801, 15.134], [9.239, 10.012, 19.775], [3.851, 0.924, 21.492], [2.093, 8.562, 23.502], [3.943, 0.093, 19.094], [7.026, 3.754, 18.261], [7.34, 0.924, 21.493], [0.345, 3.644, 21.679], [5.59, 8.565, 23.509], [2.097, 4.758, 21.968], [9.093, 6.121, 23.448], [5.596, 3.318, 23.495], [9.032, 1.74, 17.062], [5.732, 7.018, 14.898], [0.305, 5.261, 17.753], [2.346, 2.786, 13.888], [0.315, 9.917, 13.583], [3.263, 0.22, 15.617], [0.293, 0.303, 15.145], [0.148, 1.819, 17.94], [7.579, 7.299, 15.107], [0.768, 9.955, 16.805], [5.128, 8.832, 14.124], [9.666, 4.083, 12.488], [0.638, 4.746, 13.134], [4.234, 5.894, 17.97], [1.086, 3.96, 14.747], [1.919, 1.367, 14.929], [7.764, 1.234, 18.192], [6.068, 4.318, 12.63], [3.487, 8.127, 13.944], [7.748, 8.125, 13.551]]}, "structure_after_r2SCAN": {"cell_angstrom": [10.5, 10.5, 29.0], "elements": "O O Si O O O O O O Si Si O Si Si Si O O O Si O O O Si O O O Si Si O O Si O O O Si O Si O O Si O O O O O Si O Si O Si Si O O Si Si Si O O O O O Si O O O O Si Si O O O O Hf O O Hf Hf O O Hf O O O Hf O O O O O O O O O Hf O O O Hf Hf O O Hf O Hf O O Hf O Hf O Hf O O O Hf O Hf Hf O O O O O Hf Hf O Hf Hf Hf Hf O O O O O O Hf O O O O Hf O O Al Al O Al O Ga Ga O O O O O Al O O O O O Al Al", "tags": "01111011100000101111101111100001011011100010001001100011011011101101010121122121111122211211222211222111122221212111122222112112111111221122222211111111111111111111", "positions_angstrom": [[4.499, 5.243, 8.316], [2.04, 2.612, 9.973], [6.452, 5.956, 11.865], [3.9, 3.796, 14.623], [3.265, 8.525, 12.265], [5.368, 9.921, 8.146], [6.51, 7.164, 12.981], [10.021, 10.32, 10.913], [10.506, 6.133, 10.328], [0.792, 3.009, 8.966], [7.914, 2.068, 6.692], [8.447, 5.785, 8.825], [2.76, 0.124, 5.952], [0.438, 2.083, 6.181], [8.957, 6.523, 10.116], [2.792, 8.955, 5.538], [4.161, 6.791, 14.31], [8.825, 8.123, 9.798], [1.38, 6.729, 10.962], [7.941, 5.984, 11.251], [1.978, 0.213, 11.547], [0.823, 3.657, 5.797], [2.574, 9.288, 11.079], [6.032, 1.305, 10.106], [7.506, 10.002, 11.132], [0.128, 1.883, 12.328], [2.936, 3.109, 11.238], [3.788, 9.513, 8.339], [1.086, 4.467, 8.247], [6.609, 2.054, 5.687], [2.963, 7.455, 6.369], [1.383, 8.306, 10.569], [4.731, 3.863, 6.062], [8.129, 2.188, 11.519], [4.161, 5.439, 9.902], [4.02, 1.155, 5.533], [8.531, 7.779, 16.367], [9.097, 8.288, 12.336], [7.503, 10.006, 14.006], [8.201, 5.135, 7.368], [9.337, 1.757, 5.939], [6.716, 5.608, 6.799], [4.071, 9.03, 18.434], [8.079, 3.522, 7.396], [2.84, 0.066, 7.571], [6.01, 0.874, 8.561], [5.354, 6.231, 10.686], [5.057, 2.26, 6.219], [9.622, 5.495, 6.598], [9.602, 2.9, 11.558], [7.039, 1.029, 11.322], [3.342, 8.028, 7.846], [1.396, 0.926, 5.491], [5.08, 5.308, 6.786], [0.48, 0.319, 12.124], [5.004, 7.841, 17.889], [7.493, 1.018, 7.882], [3.64, 2.307, 12.509], [1.934, 3.891, 12.302], [1.676, 6.366, 6.386], [4.125, 3.964, 10.578], [5.99, 10.496, 13.964], [10.017, 3.076, 9.979], [4.261, 6.503, 5.988], [3.618, 9.618, 9.918], [1.243, 6.434, 12.551], [0.707, 5.04, 6.735], [8.913, 9.169, 11.011], [0.707, 1.94, 7.763], [2.703, 6.086, 10.23], [5.08, 1.998, 7.832], [6.093, 1.117, 12.678], [9.264, 5.227, 21.866], [0.99, 8.42, 18.491], [6.329, 7.829, 18.903], [4.012, 2.64, 22.972], [7.512, 2.641, 22.974], [8.107, 6.406, 17.186], [5.761, 6.589, 23.347], [1.356, 8.254, 16.502], [2.243, 10.762, 19.718], [8.141, 9.149, 17.134], [5.756, 5.194, 19.832], [7.466, 4.516, 16.286], [0.508, 9.364, 21.59], [9.265, 3.785, 23.396], [4.012, 9.363, 21.588], [2.942, 4.132, 17.296], [9.344, 3.787, 16.404], [4.016, 6.641, 21.388], [5.033, 1.004, 14.835], [2.259, 6.604, 16.029], [7.506, 9.362, 21.589], [9.257, 10.476, 21.874], [7.51, 6.643, 21.388], [9.258, 1.341, 23.346], [9.272, 5.28, 19.796], [0.298, 6.664, 19.315], [5.76, 10.479, 21.877], [7.517, 4.113, 21.58], [2.261, 3.782, 23.39], [0.617, 10.742, 18.63], [3.498, 0.997, 17.27], [0.897, 4.005, 16.761], [2.205, 5.347, 19.758], [0.513, 6.644, 21.387], [5.765, 5.229, 21.865], [5.761, 1.344, 23.353], [0.509, 7.886, 22.977], [9.332, 1.253, 15.456], [4.011, 7.887, 22.976], [2.744, 9.265, 15.195], [9.256, 9.031, 23.401], [6.105, 10.734, 19.618], [5.501, 3.015, 13.658], [8.927, 7.748, 19.363], [6.839, 2.41, 19.412], [0.511, 2.64, 22.97], [2.26, 6.587, 23.343], [4.015, 4.111, 21.578], [2.26, 1.34, 23.344], [0.508, 1.392, 21.387], [5.436, 8.087, 16.383], [7.776, 9.399, 19.016], [7.507, 7.887, 22.978], [5.902, 5.607, 15.63], [3.839, 5.484, 15.848], [2.26, 10.474, 21.872], [7.536, 6.098, 19.204], [3.909, 4.639, 19.06], [10.064, 7.791, 15.901], [4.902, 2.624, 19.069], [6.804, 3.098, 15.116], [9.405, 10.427, 19.655], [4.018, 1.392, 21.389], [2.26, 9.03, 23.399], [4.095, 0.494, 18.984], [7.191, 4.109, 18.195], [7.508, 1.393, 21.39], [0.513, 4.112, 21.576], [5.758, 9.034, 23.406], [2.264, 5.226, 21.865], [9.261, 6.589, 23.345], [5.763, 3.787, 23.391], [9.171, 2.068, 16.92], [5.842, 7.272, 14.817], [0.443, 5.616, 17.674], [2.461, 3.03, 13.859], [0.367, 10.064, 13.531], [3.37, 0.503, 15.558], [0.385, 0.583, 15.018], [0.29, 2.154, 17.813], [7.694, 7.555, 14.996], [0.847, 10.274, 16.689], [5.198, 9.098, 13.982], [9.682, 4.218, 12.469], [0.67, 4.889, 13.073], [4.356, 6.288, 17.885], [1.197, 4.206, 14.701], [2.023, 1.596, 14.828], [7.906, 1.559, 18.052], [6.127, 4.548, 12.613], [3.576, 8.373, 13.9], [7.821, 8.375, 13.438]]}, "run_times": ["melt and quench of 2 cells with the learned potential PET-MAD, 64 runs (164 atoms): 2,020 to 6,448 s each on 4 vCPUs (AMD EPYC, Intel Xeon).", "r²SCAN relaxation, 128 runs (164 atoms): 102 to 666 s each on 16 vCPUs (AMD EPYC, Intel Xeon).", "HSE06 single point, 4 runs (164 atoms): 408 to 1,128 s each on 16 vCPUs (AMD EPYC, Intel Xeon)."]}